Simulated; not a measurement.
{"series": "Defects on Al's site in Al2O3, at a charge of +1, as scatterers of heat", "what_changes": "the guest", "about": "These values are gathered from the members' own records, and the series may have further members that aren't given here. A pair of members is compared in the methods that have both. The methods disagree on it if two put it in opposite orders, each by more than any stated margin, and it's otherwise too close to tell if one is within that margin. Signs are counted likewise. A percentage is null where the mean size is within the margin. Agreement between methods doesn't show that they're right.", "quantities": [{"quantity": "the thermal resistivity that 1e20 defects per cm³ add at 300 K, in m K/kW", "methods_and_checks": ["Each value is from VASP's force constants in that method, our T-matrix for one defect, and phono3py's Boltzmann equation, with our own sum over the three lowest branches. HSE06 and PBEsol take part of their force constants from r²SCAN, so the three aren't independent. Scattering by free carriers is left out, and for dopants that give them the measured added resistivity is typically four times r²SCAN's. For other impurities r²SCAN's is typically off by a factor of 1.6, either way. Both missed our pass mark of 1.5. Defects nearly always lower the conductivity, so the tally of signs says little here."], "members": [{"member": "C", "note": "In r²SCAN the guest has moved 0.8 Å off the site of the Al that it replaces, so it isn't a plain substitution.", "r²SCAN": 7.85, "HSE06": 7.97, "PBEsol": 8.27}, {"member": "Si", "r²SCAN": 1.0, "HSE06": 1.05, "PBEsol": 1.01}, {"member": "Mn", "r²SCAN": 2.25, "HSE06": 2.23, "PBEsol": 2.46}, {"member": "Fe", "r²SCAN": 2.88, "HSE06": 3.56}, {"member": "Ni", "r²SCAN": 2.51, "HSE06": 2.5, "PBEsol": 2.73}, {"member": "Ge", "r²SCAN": 3.85, "HSE06": 3.85, "PBEsol": 4.07}, {"member": "Zr", "r²SCAN": 9.43, "HSE06": 9.3, "PBEsol": 9.8}, {"member": "Pd", "r²SCAN": 6.89, "HSE06": 6.66, "PBEsol": 7.08}, {"member": "Sn", "r²SCAN": 8.8, "HSE06": 8.85, "PBEsol": 9.17}, {"member": "Ce", "r²SCAN": 13.5, "HSE06": 13.9, "PBEsol": 14.0}, {"member": "Hf", "r²SCAN": 12.1, "HSE06": 12.4, "PBEsol": 12.6}, {"member": "Re", "r²SCAN": 13.3, "HSE06": 13.4, "PBEsol": 13.9}, {"member": "Pt", "r²SCAN": 13.4, "HSE06": 13.5, "PBEsol": 13.9}, {"member": "Pb", "r²SCAN": 13.2, "HSE06": 13.4, "PBEsol": 13.7}], "agreement": {"all methods": {"on_each_member's_sign": {"agree": 14, "disagree": 0}, "on_each_pair's_order": {"agree": 89, "disagree": 0, "too_close_to_tell": 2}}, "HSE06 against r²SCAN": {"on_each_member's_sign": {"agree": 14, "disagree": 0}, "on_each_pair's_order": {"agree": 90, "disagree": 0, "too_close_to_tell": 1}, "mean_difference": 0.115, "mean_absolute_difference_as_percent_of_the_mean_size": 2.2, "mean_absolute_difference_in_changes_between_members_as_percent_of_their_mean_size": 4.5}, "PBEsol against r²SCAN": {"on_each_member's_sign": {"agree": 13, "disagree": 0}, "on_each_pair's_order": {"agree": 77, "disagree": 0, "too_close_to_tell": 1}, "mean_difference": 0.355, "mean_absolute_difference_as_percent_of_the_mean_size": 4.3, "mean_absolute_difference_in_changes_between_members_as_percent_of_their_mean_size": 3.6}}}, {"quantity": "the fall in the conductivity, as a mean over directions, at 300 K with 1e20 defects per cm³, in per cent", "methods_and_checks": ["Each value is from VASP's force constants in that method, our T-matrix for one defect, and phono3py's Boltzmann equation, with our own sum over the three lowest branches. HSE06 and PBEsol take part of their force constants from r²SCAN, so the three aren't independent. Scattering by free carriers is left out, and for dopants that give them the measured added resistivity is typically four times r²SCAN's. For other impurities r²SCAN's is typically off by a factor of 1.6, either way. Both missed our pass mark of 1.5. Defects nearly always lower the conductivity, so the tally of signs says little here."], "members": [{"member": "C", "note": "In r²SCAN the guest has moved 0.8 Å off the site of the Al that it replaces, so it isn't a plain substitution.", "r²SCAN": 23.4, "HSE06": 22.6, "PBEsol": 22.9}, {"member": "Si", "r²SCAN": 3.7, "HSE06": 3.7, "PBEsol": 3.5}, {"member": "Mn", "r²SCAN": 8.0, "HSE06": 7.6, "PBEsol": 8.1}, {"member": "Fe", "r²SCAN": 10.1, "HSE06": 11.5}, {"member": "Ni", "r²SCAN": 8.9, "HSE06": 8.4, "PBEsol": 8.9}, {"member": "Ge", "r²SCAN": 13.0, "HSE06": 12.4, "PBEsol": 12.7}, {"member": "Zr", "r²SCAN": 26.8, "HSE06": 25.4, "PBEsol": 26.0}, {"member": "Pd", "r²SCAN": 21.1, "HSE06": 19.6, "PBEsol": 20.3}, {"member": "Sn", "r²SCAN": 25.5, "HSE06": 24.5, "PBEsol": 24.8}, {"member": "Ce", "r²SCAN": 34.3, "HSE06": 33.8, "PBEsol": 33.5}, {"member": "Hf", "r²SCAN": 32.0, "HSE06": 31.2, "PBEsol": 31.1}, {"member": "Re", "r²SCAN": 34.0, "HSE06": 32.9, "PBEsol": 33.2}, {"member": "Pt", "r²SCAN": 34.3, "HSE06": 33.1, "PBEsol": 33.4}, {"member": "Pb", "r²SCAN": 33.9, "HSE06": 33.0, "PBEsol": 32.9}], "agreement": {"margin": 1.0, "all methods": {"on_each_member's_sign": {"agree": 14, "disagree": 0}, "on_each_pair's_order": {"agree": 82, "disagree": 0, "too_close_to_tell": 9}}, "HSE06 against r²SCAN": {"on_each_member's_sign": {"agree": 14, "disagree": 0}, "on_each_pair's_order": {"agree": 82, "disagree": 0, "too_close_to_tell": 9}, "mean_difference": -0.664, "mean_absolute_difference_as_percent_of_the_mean_size": 3.9, "mean_absolute_difference_in_changes_between_members_as_percent_of_their_mean_size": 5.7}, "PBEsol against r²SCAN": {"on_each_member's_sign": {"agree": 13, "disagree": 0}, "on_each_pair's_order": {"agree": 71, "disagree": 0, "too_close_to_tell": 7}, "mean_difference": -0.585, "mean_absolute_difference_as_percent_of_the_mean_size": 2.6, "mean_absolute_difference_in_changes_between_members_as_percent_of_their_mean_size": 3.2}}}, {"quantity": "the guest's mean stiffness against being moved alone, as a change in per cent from that of the atom that it replaces", "methods_and_checks": ["Each value is from VASP's force constants in that method, our T-matrix for one defect, and phono3py's Boltzmann equation, with our own sum over the three lowest branches. HSE06 and PBEsol take part of their force constants from r²SCAN, so the three aren't independent. Scattering by free carriers is left out, and for dopants that give them the measured added resistivity is typically four times r²SCAN's. For other impurities r²SCAN's is typically off by a factor of 1.6, either way. Both missed our pass mark of 1.5."], "members": [{"member": "C", "note": "In r²SCAN the guest has moved 0.8 Å off the site of the Al that it replaces, so it isn't a plain substitution.", "r²SCAN": 139.0, "HSE06": 159.0, "PBEsol": 144.0}, {"member": "Si", "r²SCAN": 30.0, "HSE06": 35.0, "PBEsol": 32.0}, {"member": "Mn", "r²SCAN": 52.0, "HSE06": 57.0, "PBEsol": 49.0}, {"member": "Fe", "r²SCAN": 49.0, "HSE06": 56.0}, {"member": "Ni", "r²SCAN": 61.0, "HSE06": 75.0, "PBEsol": 61.0}, {"member": "Ge", "r²SCAN": 47.0, "HSE06": 49.0, "PBEsol": 44.0}, {"member": "Zr", "r²SCAN": 45.0, "HSE06": 48.0, "PBEsol": 46.0}, {"member": "Pd", "r²SCAN": 108.0, "HSE06": 124.0, "PBEsol": 113.0}, {"member": "Sn", "r²SCAN": 65.0, "HSE06": 66.0, "PBEsol": 60.0}, {"member": "Ce", "r²SCAN": 34.0, "HSE06": 37.0, "PBEsol": 35.0}, {"member": "Hf", "r²SCAN": 53.0, "HSE06": 56.0, "PBEsol": 54.0}, {"member": "Re", "r²SCAN": 95.0, "HSE06": 104.0, "PBEsol": 101.0}, {"member": "Pt", "r²SCAN": 137.0, "HSE06": 155.0, "PBEsol": 147.0}, {"member": "Pb", "r²SCAN": 51.0, "HSE06": 56.0, "PBEsol": 49.0}], "agreement": {"margin": 2.0, "all methods": {"on_each_member's_sign": {"agree": 14, "disagree": 0}, "on_each_pair's_order": {"agree": 80, "disagree": 2, "too_close_to_tell": 9}}, "HSE06 against r²SCAN": {"on_each_member's_sign": {"agree": 14, "disagree": 0}, "on_each_pair's_order": {"agree": 80, "disagree": 1, "too_close_to_tell": 10}, "mean_difference": 7.93, "mean_absolute_difference_as_percent_of_the_mean_size": 11.5, "mean_absolute_difference_in_changes_between_members_as_percent_of_their_mean_size": 18.3}, "PBEsol against r²SCAN": {"on_each_member's_sign": {"agree": 13, "disagree": 0}, "on_each_pair's_order": {"agree": 72, "disagree": 0, "too_close_to_tell": 6}, "mean_difference": 1.38, "mean_absolute_difference_as_percent_of_the_mean_size": 4.8, "mean_absolute_difference_in_changes_between_members_as_percent_of_their_mean_size": 12.0}}}]}